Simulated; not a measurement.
{"formula": "Mg8Pt6Sb", "space_group": "R-3", "property": "plasma frequency and Fermi velocity", "method": {"name": "r²SCAN", "program": "The DFT code and BoltzTraP2 26.3.1", "known_error": "In our tests on 28 metals, its plasma frequencies missed the measured ones by 13% in the median and were mostly too high, most of all in the magnets Fe and FeSn, at 1.7 and 2.6 times the measured."}, "notes": ["BoltzTraP2 interpolated the bands from 2940 irreducible k-points. The sums over the Fermi surface are at 300 K, without spin–orbit coupling. The plasma frequency is Drude's, unscreened. All electrons are taken to have one mean free path λ, which isn't calculated. Correlations that make electrons heavier are left out."], "structure": {"cell": {"a": 7.697, "c": 16.35}, "sites": [["Mg", "6c", 0, 0, 0.3337], ["Mg", "18f", -0.0001, 0.3373, 0.8826], ["Pt", "18f", 0.0006, 0.6645, 0.9484], ["Sb", "3a", 0, 0, 0]], "relaxed_in": "r²SCAN", "starting_structure": "a calculated one from the Alexandria database"}, "values": {"plasma_frequency_eV": 4.11, "rms_fermi_velocity_1e5_m_per_s": 5.52, "resistivity_times_mean_free_path_1e-16_ohm_m2": 17.1, "lowest_plasma_frequency_eV": 3.42, "highest_plasma_frequency_eV": 4.42, "resistivity_times_mean_free_path_along_best_axis_1e-16_ohm_m2": 15.0, "resistivity_times_mean_free_path_along_worst_axis_1e-16_ohm_m2": 23.8}, "ground_state": {"method": "r²SCAN", "program": "dft", "energy_above_hull_meV_per_atom": 109, "magnetic_order": "none"}, "notes_on_the_results": {"notes": ["The plasma frequency is 4.42 eV in the ab plane and 3.42 along c, with a root mean square of 4.11. On their own k-mesh, these sums have 0.40 states per eV and atom at the Fermi level.", "The resistivity times λ is 15.0 × 10⁻¹⁶ Ω m² in the ab plane and 23.8 along c, with a harmonic mean of 17.1."]}, "run_times": {"this_property": ["r²SCAN single point with band energies, 11 runs (15 atoms, 162 k-points): from 14 s (bands at 56 k-points) to 56 s (bands at 1,050 k-points) on 16 vCPUs, summing to 6.0 min.", "BoltzTraP2, band interpolation and Boltzmann transport, 5 runs (15 atoms, 5 bands): from 2 s (56 irreducible k-points) to 42 s (2,940 irreducible k-points) on 4 vCPUs (AMD EPYC), summing to 56 s.", "Together these used 1.7 vCPU-hours."]}}